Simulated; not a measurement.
{"formula": "Ti3O5F", "space_group": "P-1", "property": "relaxed structure and formation energy", "method": {"name": "r²SCAN+U (U = 1.4 eV on Ti)", "program": "dft", "known_error": "On oxides and halides with a U in our tests, it missed measured formation enthalpies by 0.03 eV per atom and volumes by 1% on average. Its competing phases and elements may have used any of our builds. Put on one zero, their energies agreed within 0.13 meV per atom in nine of ten, but about one magnetic run in fifty ended in another state."}, "notes": ["A learned potential took the relaxation's first steps, and DFT finished it. No distortion of lower symmetry was looked for, except any that an order of spins or orbitals brings, so the crystal may be unstable against one.", "The hull is built from a list of measured and predicted phases of these elements, in the same method. Most of those were relaxed by a learned potential and then loosely by DFT, which in a few left the potential's cell as it was.", "The energies of the metals with a U, and of O₂, F₂ and Cl₂, each have a shift that is fitted to measured formation enthalpies.", "In our tests on fluorides of Cr and Co, the method favoured the metal's higher valence by about 0.2 eV per metal atom, which bears on the energy above the hull.", "A label such as Ti1 counts that element's sites, in the structure's order.", "The crystal's structure is within 0.1 Å of space group C2/m.", "The formation energy is relative to Ti's fitted energy, O₂'s fitted energy and F₂'s fitted energy.", "In our tests on six oxides and oxyhalides of Ti or V with one d electron, the gap in r²SCAN with a U was 0.1 to 0.7 eV too narrow in three, but about 0.8 too wide in the three whose measured gaps are only 0.1 to 0.2 eV.", "r²SCAN+U can choose the wrong magnetic order, or give one to a crystal that really has none.", "A U can give moments to a compound with one d electron that really has none, as it does the metal SrVO₃, and VO₂, whose ions really pair.", "With a U, an order of the d orbitals can distort a crystal far more than it really does."], "caution": "Some of these results are doubtful; see the notes after them.", "values": {"formation_energy_eV_per_atom": -3.318, "energy_above_hull_meV_per_atom": 20, "band_gap_eV": 0.72, "gap_is_direct": false, "least_direct_gap_eV": 0.81, "density_g_per_cm3": 4.12, "volume_Å3_per_atom": 10.88, "magnetic_order": "ferromagnetic", "kind_of_order_is_decided_in_this_method": false, "net_moment_μB_per_formula_unit": 1.0, "dimensions_of_bonding": 3, "is_polar": false, "nearest_neighbours_Å": {"Ti–O": 1.81, "Ti–F": 2.05}, "neighbours": {"Ti1 and Ti2": "4 O at 1.96 to 2.08 Å and 2 F at 2.05 Å [TiO₄F₂ octahedron, angles 78 to 102°]", "Ti3": "6 O at 1.90 to 2.17 Å [TiO₆ octahedron, uneven bonds, angles 79 to 99°]", "Ti4": "5 O at 1.81 to 2.04 Å and 1 F at 2.15 Å [TiO₅F octahedron, uneven bonds, angles 81 to 107°]", "O1, O2, O3 and O4": "3 Ti at 1.90 to 2.08 Å", "O5": "3 Ti (1 at 1.81, 1 at 2.04 and 1 at 2.17 Å)", "F": "3 Ti (2 at 2.05 and 1 at 2.15 Å)"}, "shortest_distances_of_other_pairs_Å": {"Ti–Ti": 2.87}, "lowest_mixture_of_other_formulas": [{"formula": "TiO2", "space_group": "I4_1/amd", "share_of_atoms": 0.667, "formation_energy_eV_per_atom": -3.301, "structure_is_from": "the Materials Project"}, {"formula": "TiOF", "space_group": "Pmn2_1", "share_of_atoms": 0.333, "formation_energy_eV_per_atom": -3.4, "structure_is_from": "our own calculations"}], "energy_above_that_mixture_meV_per_atom": 16}, "structure": {"cell": {"a": 5.543, "b": 5.564, "c": 7.338, "alpha": 71.07, "beta": 70.71, "gamma": 70.85}, "sites": [["Ti", "1a", 0, 0, 0], ["Ti", "1b", 0, 0, 0.5], ["Ti", "2i", 0.3256, 0.329, 0.1569], ["Ti", "2i", 0.3528, 0.3539, 0.6772], ["O", "2i", 0.0266, 0.6246, 0.677], ["O", "2i", 0.2437, 0.2372, 0.9602], ["O", "2i", 0.3029, 0.6944, 0.0007], ["O", "2i", 0.3641, 0.9751, 0.3276], ["O", "2i", 0.435, 0.4325, 0.3747], ["F", "2i", 0.1135, 0.1072, 0.6953]], "relaxed_in": "r²SCAN+U (U = 1.4 eV on Ti)", "before_relaxation": {"source": "a calculated one from the Alexandria database", "space_group": "C2/m", "cell": {"a": 9.059, "b": 6.53, "c": 7.391, "beta": 114.69}, "sites": [["Ti", "2a", 0, 0, 0], ["Ti", "2c", 0, 0, 0.5], ["Ti", "4i", 0.3278, 0, 0.8402], ["Ti", "4i", 0.3546, 0, 0.3232], ["O", "4g", 0, 0.3012, 0], ["O", "4i", 0.2316, 0, 0.0344], ["O", "4i", 0.4304, 0, 0.6251], ["O", "8j", 0.1652, 0.1966, 0.6663], ["F", "4i", 0.1026, 0, 0.3017]]}}, "notes_on_the_results": {"notes": ["The crystal's relaxation began in space group C2/m with 18 atoms in the primitive cell, and didn't keep that symmetry.", "Through their 4 O and 2 F, Ti1 and Ti2 each share edges with 2 Ti, and corners with 8 Ti (Ti–O/F–Ti 124 to 137°). Through its 6 O, Ti3 shares edges with 2 Ti, and corners with 8 Ti (Ti–O–Ti 127 to 137°). Through its 5 O and 1 F, Ti4 shares edges with 2 Ti, and corners with 8 Ti (Ti–O/F–Ti 124 to 137°).", "The crystal lies 20 meV per atom above another structure of this formula, one built by analogy with a form of V₃O₅F, in space group Pmn2_1. That structure has a formation energy of −3.338 eV per atom and 10.8 Å³ per atom, and is listed with 18 atoms in its primitive cell. On its own mesh of k-points, that structure's gap is 0.7 eV in r²SCAN+U (a full calculation may find another magnetic order, and a gap that differs by about 1 eV).", "The TiO₂ in the mixture lies 8 meV per atom below its usual form, which is in space group P4_2/mnm (COD 9001681).", "The magnetic order is undecided, since the lowest states are too close to rank with confidence.", "The gap depends on the order: in r²SCAN+U and on the same k-points, another state, with opposed spins and no net moment, has a gap that is 0.15 eV wider.", "Occupations of the d shells' natural orbitals, out of 1 for each spin, with U = 1.4 eV on Ti: Ti1, majority 0.96, 0.25, 0.16, 0.12, 0.11 and minority 0.23, 0.16, 0.11, 0.09, 0.05; Ti2, majority 0.94, 0.26, 0.17, 0.12, 0.09 and minority 0.23, 0.16, 0.10, 0.09, 0.06; Ti3, majority 0.30, 0.28, 0.19, 0.16, 0.14 and minority 0.30, 0.27, 0.16 × 2, 0.14; Ti4, majority 0.29, 0.28, 0.20, 0.17, 0.15 and minority 0.29, 0.28, 0.18, 0.16, 0.15.", "The electrons with a U may settle in several states, and this is the lowest that a search found in this cell. The orbitals with a U have less symmetry than the starting structure, and the atoms were free to follow.", "The band gap is indirect, from the zone-boundary point k = (0, 0.5, 0.5) to the zone-boundary point k = (0.5, 0, 0). Both edges of the gap belong to the majority spin. The least direct gap within one spin lies at the zone-boundary point k = (0, 0.5, 0.5). Here k is in the reciprocal axes of the conventional cell."]}, "run_times": {"relaxation_and_ground_state": ["The learned potential PET-MAD, first guess at the structure, which DFT may not use (18 atoms): 17 s on 4 vCPUs (AMD EPYC).", "r²SCAN+U single point, 4 runs (18 atoms, spin-polarised): from 13 s (36 k-points, light settings) to 33 s (48 k-points) on 4 vCPUs (AMD EPYC), summing to 85 s.", "r²SCAN+U single point, 20 runs: from 10 s (18 atoms, 112 k-points, spin-polarised, light settings) to 2.7 min (36 atoms, 128 k-points, spin-polarised) on 16 vCPUs (AMD EPYC), summing to 14 min.", "r²SCAN+U search for the lowest filling of the orbitals, 3 runs (18 atoms, spin-polarised, light settings): from 21 s (18 k-points) to 5.4 min (16 k-points) on 4 vCPUs (AMD EPYC), summing to 7.5 min.", "r²SCAN+U relaxation, 6 runs (spin-polarised): from 24 s (18 atoms, 112 k-points, 4 steps) to 2.2 min (36 atoms, 128 k-points, 2 steps) on 16 vCPUs (AMD EPYC), summing to 6.0 min.", "r²SCAN+U single point with band energies, 2 runs (18 atoms, 256 k-points, spin-polarised): 25 s (bands at 59 k-points) and 52 s (bands at 365 k-points) on 16 vCPUs (AMD EPYC).", "Together these used 6.3 vCPU-hours."]}}